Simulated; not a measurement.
{"formula": "Rb3Li3Sb2", "space_group": "R-3m", "property": "effective masses", "method": {"name": "r²SCAN+rVV10 without spin–orbit coupling or phonons, as the bare bands' conductivity masses, averaged over each edge's carriers at 300 K", "program": "The DFT code and BoltzTraP2 26.3.1", "known_error": "In our tests against HSE06 with spin–orbit coupling, r²SCAN's mean masses were 8% off for the electrons of 12 semiconductors and 13% off for the holes of nine, which were mostly too light."}, "notes": ["A carrier's mass is the harmonic mean over directions.", "The distance to the next band is the least at one k-point, among the states within 0.1 eV of the edge.", "Spin–orbit coupling on its heavy atoms can change the masses markedly.", "Coordinates of k are in the reciprocal axes of the conventional cell.", "The remaining notes are on the crystal's structure and ground state.", "The gap in r²SCAN+rVV10 is typically 20 to 30% too narrow, by our tests."], "caution": "Some of these results are doubtful; see the notes after them.", "values": {"electron_mass_mₑ": 0.21, "electron_masses_by_direction_mₑ": {"in the ab plane": 0.21, "along c": 0.22}, "electron_density_of_states_mass_mₑ": 0.21, "effective_density_of_conduction_states_at_300_K_per_cm3": 2.4e+18, "conduction_bottom_at": "Γ", "distance_to_the_next_conduction_band_eV": 0.64, "hole_mass_mₑ": 2.5, "hole_masses_by_direction_mₑ": {"in the ab plane": 3.5, "along c": 1.6}, "hole_density_of_states_mass_mₑ": 9.7, "effective_density_of_valence_states_at_300_K_per_cm3": 7.6e+20, "valence_top_at": "near k = (0.23, 0.23, 1.5)", "distance_to_the_next_valence_band_eV": 0.0}, "structure": {"cell": {"a": 6.43, "c": 23.896}, "sites": [["Rb", "3a", 0, 0, 0], ["Rb", "6c", 0, 0, 0.4002], ["Li", "9d", 0.5, 0, 0.5], ["Sb", "6c", 0, 0, 0.2473]], "relaxed_in": "r²SCAN+rVV10", "starting_structure": "a calculated one, made by putting other elements into a structure from the Materials Project or the Crystallography Open Database and relaxing it with the learned potential PET-OMat"}, "ground_state": {"method": "r²SCAN+rVV10", "program": "dft", "energy_above_hull_meV_per_atom": 42, "magnetic_order": "none"}, "notes_on_the_results": {"notes": ["The valence band comes within 0.02 eV of its top at a point near k = (0.14, 0.43, 1) too.", "HSE06 puts the valence top near k = (0.17, 0.33, 1.33), so the holes' masses may differ from these."]}, "run_times": {"this_property": ["r²SCAN+rVV10 single point with band energies, 2 runs (8 atoms, 36 k-points): 9 s (bands at 1 k-point) and 15 s (bands at 28 k-points) on 4 vCPUs (Intel Xeon).", "r²SCAN+rVV10 single point with band energies, 5 runs (8 atoms, 36 k-points): from 6 s (bands at 172 k-points) to 15 s (bands at 320 k-points) on 16 vCPUs (Intel Xeon), summing to 58 s.", "BoltzTraP2, band interpolation and Boltzmann transport (8 atoms, 6 bands, 503 irreducible k-points): 18 s on 4 vCPUs (AMD EPYC).", "Together these used 18 vCPU-minutes."]}}